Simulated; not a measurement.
{"material": "amorphous SiO₂/largely crystalline HfO₂ with an oxide layer of 50% Ce and 50% Sn", "family": "dipole layers between amorphous silica and largely crystalline hafnia", "design": {"dopant": "Sn", "codopant": "Ce", "share": 50}, "added_cations_1e14_per_cm2": {"Ce": 3.63, "Sn": 3.63}, "method": "Learned potentials made this structure. NEP89 quenched the two films, and PET-MAD relaxed them, and then, with every mass set to 25 u, melted the middle of the stack at 5000 K, held it at 3200 K for 4.5 ps, cooled it to 1400 K in 9 ps and then to 100 K, and relaxed it. r²SCAN at 500 eV (PAW, Γ point, dipole correction) then relaxed it for up to 12 steps, towards 0.12 eV/Å. Atoms tagged 0 stayed where the potentials put them, and those tagged 2 moved as one body. The undoped stacks' and crystalline oxides' values were calculated beforehand in the DFT code, with the same PAW files. A threshold shift is the vacuum step of a blank, which is the same stack with a layer of HfO₂, less this stack's.", "check_against_measurements": "This method missed its check: for six elements, differences between mean shifts were 0.32 V off, where 0.25 was allowed and predicting no change gives 0.44. That supports a large change's direction, and not its size. The other quantities are unchecked. No measured shift was compared for Ce. No measured shift was compared for Sn.", "limits": "There is no silicon channel, gate metal or fixed charge, and the layer was put at the interface by hand. The potentials have no explicit long-range electrostatics. PET-MAD's energies favour large dipoles more than r²SCAN's do, so it probably exaggerates differences between layers. The slab's free faces can set its gap. The melt's height is fixed by an assumed volume for each oxide, which the added thickness mostly repeats.", "note": "This is one small glass. Its step scatters from glass to glass by 0.6 to 1.2 V, depending on the layer, so only the mean of many is a prediction. A state's shares are as the DFT code divides it among the atoms, and another division would give other shares.", "zero_of_the_shifts": "The blank only adds HfO₂ to HfO₂, which should shift nothing, yet its vacuum step lies 0.26 ± 0.05 V from that of the stack with no layer, for an unknown cause. So the zero of these shifts is unsure by about that much, and those from the blank were mostly more negative than the measured ones.", "threshold_shift_of_all_cells_V": {"mean": -0.331, "standard_error": 0.055, "cells": 119, "mean_from_the_stack_with_no_layer": -0.073}, "left_out_of_the_mean_because": "the gap was under 0.2 eV", "r2SCAN": {"vacuum_step_hafnia_less_silica_eV": -1.227, "slab_gap_eV": 0.015, "highest_filled_state_shares": {"O": 0.66, "Si": 0.01, "Hf": 0.01, "Ce": 0.01, "Sn": 0.31}, "lowest_empty_state_shares": {"O": 0.86, "Si": 0.0, "Hf": 0.03, "Ce": 0.01, "Sn": 0.09}, "threshold_shift_V": 0.125, "largest_force_left_eV_per_angstrom": 0.081, "dopants": {"Ce": {"effective_coordination_number": 5.09, "oxygen_bond_angstrom": 2.241, "share_of_its_oxygens_on_Si": 0.18, "share_of_its_oxygens_on_Hf": 0.77}, "Sn": {"effective_coordination_number": 4.33, "oxygen_bond_angstrom": 2.016, "share_of_its_oxygens_on_Si": 0.53, "share_of_its_oxygens_on_Hf": 0.4}}, "Si_O_Si_bridges": 41, "oxygens_on_one_Si": 14, "O_O_bonds": 0}, "structure_from_the_learned_potentials": {"cell_angstrom": [10.5, 10.5, 29.0], "elements": "O Si O Si O O Si Si O Si O Si O O O O Si O O O O Si Si O O O Si O O O O O Si O O O O Si O O O O Si O O Si Si Si O O O Si O O Si O O O O O O Si Si O O O O O Si Si Si Si O O O O O Hf O Hf O Hf O O O O Hf O O O Hf O O O Hf Hf O O O O O Hf O O O Hf O O O O O Hf Hf Hf Hf Hf Hf O O Hf O O O O Hf Hf O Hf O O Hf O Hf O O O O Hf Hf Hf O O O O O O O O O Ce Ce O Ce O O O O O O Sn O O Ce Sn Sn O O Sn", "tags": "110001111000001110101000011001101010100010010100000011001001111111111100121211121111221212211211111221221222122112122122212212122222111122121211111111111111111111111111", "positions_angstrom": [[1.95, 10.356, 13.142], [6.671, 2.579, 10.99], [5.775, 4.204, 5.357], [0.482, 7.724, 6.0], [7.397, 4.171, 7.367], [2.961, 3.638, 9.741], [5.442, 9.662, 10.632], [1.588, 1.595, 16.463], [5.047, 2.375, 11.061], [7.151, 4.893, 5.92], [1.87, 5.605, 8.235], [2.647, 4.184, 8.246], [4.549, 8.046, 6.258], [10.038, 4.964, 7.232], [6.955, 2.825, 9.426], [8.846, 5.604, 11.904], [6.237, 6.899, 9.724], [0.224, 9.252, 5.456], [7.69, 7.614, 9.428], [6.677, 8.81, 7.371], [5.544, 10.339, 12.075], [1.114, 0.074, 5.908], [10.056, 5.0, 5.6], [2.691, 8.866, 8.161], [0.391, 0.531, 7.277], [2.026, 7.627, 13.197], [3.553, 3.079, 11.162], [0.072, 7.45, 7.576], [1.223, 1.496, 5.127], [10.213, 5.792, 9.736], [10.498, 1.121, 12.019], [8.544, 4.627, 5.096], [2.682, 9.212, 9.754], [0.797, 4.043, 5.12], [2.528, 1.948, 11.679], [3.434, 2.932, 5.411], [6.732, 10.095, 9.686], [5.918, 7.465, 6.889], [4.088, 4.281, 7.51], [10.306, 6.548, 5.118], [9.078, 4.77, 16.08], [8.363, 1.619, 7.462], [0.286, 5.98, 8.256], [9.938, 3.426, 10.973], [2.669, 10.062, 5.962], [5.229, 7.905, 14.162], [9.507, 0.617, 8.084], [7.537, 9.067, 8.716], [5.611, 6.534, 8.181], [2.092, 7.518, 5.948], [8.942, 9.605, 8.189], [4.738, 3.371, 6.314], [7.93, 1.574, 11.383], [9.801, 1.252, 9.528], [7.131, 2.637, 7.851], [1.788, 3.089, 7.374], [6.452, 5.765, 10.842], [5.706, 2.26, 7.084], [6.842, 6.506, 5.952], [6.967, 3.691, 12.109], [4.044, 10.081, 9.946], [9.494, 1.849, 10.99], [7.281, 5.264, 12.189], [5.375, 8.031, 10.498], [3.65, 4.285, 12.224], [3.509, 5.228, 18.005], [4.095, 9.073, 14.47], [1.587, 10.268, 10.435], [1.558, 0.664, 11.825], [10.156, 5.01, 11.18], [1.808, 2.898, 5.736], [3.081, 8.616, 6.596], [0.958, 5.543, 12.003], [2.049, 8.997, 23.9], [7.392, 5.524, 17.993], [5.549, 8.995, 23.896], [7.834, 2.696, 17.366], [7.237, 5.583, 15.73], [9.043, 7.877, 20.049], [3.8, 2.597, 23.462], [2.122, 2.631, 20.344], [3.569, 1.377, 19.754], [2.339, 7.83, 10.493], [5.677, 8.018, 20.084], [3.802, 4.067, 22.071], [7.301, 4.066, 22.08], [1.91, 9.339, 18.174], [2.058, 6.554, 23.845], [0.242, 5.461, 18.056], [0.299, 4.07, 22.084], [7.298, 2.593, 23.467], [7.721, 0.539, 14.767], [5.576, 5.439, 20.238], [9.048, 6.553, 23.852], [3.838, 6.478, 19.719], [0.538, 1.592, 19.816], [4.648, 6.775, 13.208], [5.028, 2.491, 18.764], [2.035, 5.532, 20.317], [2.053, 3.745, 23.892], [7.303, 1.34, 21.881], [5.55, 9.38, 18.554], [3.807, 6.595, 21.886], [0.291, 1.344, 21.886], [9.016, 5.358, 20.111], [5.552, 5.184, 22.368], [0.297, 9.315, 22.086], [7.302, 6.593, 21.889], [5.305, 4.834, 16.079], [3.798, 9.315, 22.079], [9.047, 3.744, 23.9], [9.032, 4.365, 18.161], [3.887, 6.463, 16.506], [3.8, 7.846, 23.473], [0.385, 6.69, 19.717], [0.299, 7.848, 23.48], [9.049, 5.185, 22.376], [2.02, 0.024, 20.253], [5.55, 1.301, 23.832], [7.299, 7.845, 23.476], [3.798, 1.34, 21.88], [9.432, 2.762, 19.381], [7.301, 9.312, 22.082], [5.55, 6.551, 23.846], [7.438, 8.975, 15.875], [0.298, 2.597, 23.47], [7.353, 8.256, 18.042], [5.55, 10.429, 22.363], [0.301, 6.596, 21.894], [9.047, 8.996, 23.904], [2.047, 10.432, 22.369], [5.546, 3.743, 23.893], [7.244, 6.756, 19.699], [2.648, 2.476, 15.627], [5.808, 9.88, 16.478], [9.077, 0.277, 20.302], [2.047, 1.305, 23.837], [9.047, 10.432, 22.37], [9.067, 9.418, 18.74], [2.052, 5.186, 22.37], [5.457, 0.308, 20.236], [9.045, 1.302, 23.843], [2.075, 1.889, 18.015], [3.717, 10.279, 18.343], [5.672, 7.245, 15.632], [4.418, 7.634, 18.05], [7.069, 5.651, 13.73], [2.542, 5.651, 15.103], [0.076, 8.038, 18.014], [4.219, 3.211, 16.888], [5.561, 0.491, 14.169], [1.777, 10.483, 16.162], [0.116, 6.667, 16.106], [0.185, 8.276, 14.908], [7.31, 0.197, 18.488], [0.062, 2.115, 16.206], [2.142, 7.862, 19.522], [2.336, 7.96, 16.481], [5.344, 2.095, 15.253], [2.859, 5.82, 13.127], [6.581, 8.79, 13.943], [8.4, 7.207, 15.772], [7.238, 1.807, 19.644], [0.641, 7.879, 11.676], [8.743, 1.386, 16.216], [9.002, 9.968, 16.686], [0.289, 0.053, 18.444], [2.046, 9.077, 14.679]]}, "structure_after_r2SCAN": {"cell_angstrom": [10.5, 10.5, 29.0], "elements": "O Si O Si O O Si Si O Si O Si O O O O Si O O O O Si Si O O O Si O O O O O Si O O O O Si O O O O Si O O Si Si Si O O O Si O O Si O O O O O O Si Si O O O O O Si Si Si Si O O O O O Hf O Hf O Hf O O O O Hf O O O Hf O O O Hf Hf O O O O O Hf O O O Hf O O O O O Hf Hf Hf Hf Hf Hf O O Hf O O O O Hf Hf O Hf O O Hf O Hf O O O O Hf Hf Hf O O O O O O O O O Ce Ce O Ce O O O O O O Sn O O Ce Sn Sn O O Sn", "tags": "110001111000001110101000011001101010100010010100000011001001111111111100121211121111221212211211111221221222122112122122212212122222111122121211111111111111111111111111", "positions_angstrom": [[1.862, 10.126, 13.027], [6.628, 2.456, 10.947], [5.775, 4.204, 5.357], [0.482, 7.724, 6.0], [7.397, 4.171, 7.367], [2.914, 3.603, 9.737], [5.406, 9.622, 10.624], [1.424, 1.314, 16.329], [5.008, 2.247, 10.931], [7.151, 4.893, 5.92], [1.87, 5.605, 8.235], [2.647, 4.184, 8.246], [4.549, 8.046, 6.258], [10.038, 4.964, 7.232], [6.99, 2.801, 9.426], [8.78, 5.518, 11.871], [6.227, 6.88, 9.708], [0.224, 9.252, 5.456], [7.678, 7.617, 9.444], [6.677, 8.81, 7.371], [5.54, 10.328, 12.047], [1.114, 0.074, 5.908], [10.056, 5.0, 5.6], [2.691, 8.866, 8.161], [0.391, 0.531, 7.277], [2.056, 7.404, 13.082], [3.506, 2.895, 11.079], [0.072, 7.45, 7.576], [1.223, 1.496, 5.127], [10.187, 5.777, 9.734], [10.447, 1.049, 12.019], [8.544, 4.627, 5.096], [2.617, 9.139, 9.736], [0.797, 4.043, 5.12], [2.495, 1.724, 11.532], [3.434, 2.932, 5.411], [6.666, 10.074, 9.656], [5.918, 7.465, 6.889], [4.088, 4.281, 7.51], [10.306, 6.548, 5.118], [8.922, 4.478, 15.877], [8.363, 1.619, 7.462], [0.286, 5.98, 8.256], [9.865, 3.347, 10.941], [2.669, 10.062, 5.962], [5.116, 7.65, 14.038], [9.507, 0.617, 8.084], [7.537, 9.067, 8.716], [5.611, 6.534, 8.181], [2.092, 7.518, 5.948], [8.942, 9.605, 8.189], [4.738, 3.371, 6.314], [7.888, 1.467, 11.366], [9.81, 1.21, 9.534], [7.131, 2.637, 7.851], [1.788, 3.089, 7.374], [6.412, 5.689, 10.768], [5.706, 2.26, 7.084], [6.842, 6.506, 5.952], [6.893, 3.587, 12.052], [3.948, 10.005, 10.043], [9.441, 1.77, 10.984], [7.203, 5.16, 12.108], [5.36, 7.989, 10.52], [3.566, 3.984, 12.264], [3.377, 4.986, 17.828], [3.97, 8.808, 14.349], [1.43, 10.091, 10.387], [1.463, 0.512, 11.759], [10.069, 4.917, 11.126], [1.808, 2.898, 5.736], [3.081, 8.616, 6.596], [0.894, 5.415, 11.954], [1.911, 8.66, 23.699], [7.27, 5.233, 17.813], [5.412, 8.658, 23.695], [7.659, 2.442, 17.192], [7.096, 5.328, 15.613], [8.912, 7.567, 19.853], [3.662, 2.261, 23.261], [1.959, 2.32, 20.231], [3.467, 1.059, 19.556], [2.285, 7.697, 10.401], [5.528, 7.709, 19.89], [3.664, 3.73, 21.87], [7.164, 3.729, 21.879], [1.792, 8.998, 18.017], [1.92, 6.217, 23.644], [0.108, 5.148, 17.852], [0.161, 3.733, 21.883], [7.161, 2.256, 23.266], [7.558, 0.256, 14.627], [5.445, 5.133, 20.025], [8.911, 6.216, 23.651], [3.728, 6.191, 19.537], [0.34, 1.232, 19.616], [4.517, 6.478, 13.145], [4.888, 2.209, 18.644], [1.9, 5.172, 20.088], [1.915, 3.409, 23.691], [7.166, 1.004, 21.68], [5.425, 9.109, 18.365], [3.67, 6.258, 21.685], [0.154, 1.007, 21.685], [8.882, 5.033, 19.904], [5.414, 4.848, 22.167], [0.159, 8.979, 21.885], [7.165, 6.257, 21.688], [5.143, 4.632, 15.896], [3.66, 8.978, 21.878], [8.91, 3.408, 23.699], [8.912, 4.055, 17.954], [3.768, 6.213, 16.34], [3.663, 7.51, 23.272], [0.2, 6.366, 19.516], [0.161, 7.512, 23.279], [8.912, 4.849, 22.175], [1.89, -0.262, 20.06], [5.413, 0.965, 23.631], [7.162, 7.509, 23.275], [3.661, 1.004, 21.679], [9.307, 2.449, 19.157], [7.164, 8.976, 21.881], [5.413, 6.214, 23.645], [7.312, 8.692, 15.683], [0.16, 2.261, 23.269], [7.202, 7.966, 17.868], [5.413, 10.092, 22.162], [0.164, 6.259, 21.693], [8.91, 8.66, 23.703], [1.91, 10.096, 22.168], [5.409, 3.406, 23.692], [7.12, 6.445, 19.514], [2.474, 2.162, 15.453], [5.682, 9.627, 16.314], [8.968, -0.025, 20.094], [1.91, 0.969, 23.636], [8.91, 10.096, 22.169], [8.927, 9.11, 18.546], [1.915, 4.849, 22.169], [5.316, -0.015, 20.028], [8.908, 0.966, 23.642], [1.909, 1.616, 17.888], [3.577, 10.003, 18.145], [5.568, 7.037, 15.528], [4.229, 7.405, 17.893], [6.948, 5.543, 13.633], [2.357, 5.355, 15.017], [-0.05, 7.714, 17.827], [4.062, 2.971, 16.713], [5.364, 0.264, 14.164], [1.645, 10.204, 16.043], [-0.034, 6.388, 15.909], [0.076, 8.017, 14.619], [7.196, -0.071, 18.285], [-0.114, 1.809, 16.097], [1.977, 7.54, 19.426], [2.189, 7.688, 16.317], [5.269, 1.936, 15.269], [2.754, 5.526, 13.086], [6.45, 8.527, 13.772], [8.309, 6.94, 15.642], [7.068, 1.545, 19.465], [0.695, 7.674, 11.636], [8.558, 1.089, 16.093], [8.892, 9.666, 16.5], [0.171, -0.289, 18.256], [1.923, 8.841, 14.559]]}, "run_times": ["melt and quench of 2 cells with the learned potential PET-MAD, 64 runs (168 atoms): 2,200 to 5,643 s each on 4 vCPUs (AMD EPYC, Intel Xeon).", "r²SCAN relaxation, 127 runs (168 atoms): 482 to 7,716 s each on 16 vCPUs (AMD EPYC, Intel Xeon).", "HSE06 single point, 4 runs (168 atoms): 494 to 1,278 s each on 16 vCPUs (AMD EPYC, Intel Xeon)."]}